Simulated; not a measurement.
{"formula": "Pt5AuZn6", "space_group": "Cmmm", "property": "Mössbauer parameters", "of": {"nucleus": "197Au"}, "method": {"name": "r²SCAN", "program": "dft", "known_error": "Those of linear gold(I) were 11 to 38% too small, and those of square-planar gold(III) up to 1.9 mm/s off, most of all where the measured one is near zero."}, "notes": ["Spin–orbit coupling is left out, which can move the gradients at and beside Pt and Au. In our tests it moved some heavy elements' by next to nothing, and Bi's in Bi₂Se₃ by over half."], "structure": {"cell": {"a": 4.02, "b": 12.056, "c": 7.118}, "sites": [["Pt", "2a", 0, 0, 0], ["Pt", "4i", 0, 0.334, 0], ["Pt", "4j", 0, 0.3338, 0.5], ["Au", "2d", 0, 0, 0.5], ["Zn", "4l", 0, 0.5, 0.2432], ["Zn", "8n", 0, 0.1695, 0.246]], "relaxed_in": "r²SCAN", "starting_structure": "a calculated one from the Alexandria database"}, "values": {"sites": {"Au": {"isomer_shift_mm_per_s": null, "quadrupole_splitting_mm_per_s": 2.34, "Vzz_1e21_V_per_m2": 22.0, "asymmetry": 0.09, "Vzz_axis": "along c"}}}, "ground_state": {"method": "r²SCAN", "program": "dft", "energy_above_hull_meV_per_atom": 1, "magnetic_order": "none"}, "notes_on_the_results": {"notes": ["The parameters are for atoms at rest. Velocities are for the γ ray of 77.3 keV. The splitting has the sign of eQVzz, for the ground level's tabulated quadrupole moment Q of +547 mb (Stone, IAEA, INDC(NDS)-0833, 2021).", "At Au the isomer shift comes out as +1.76 mm/s.", "By Löwdin's projections in the DFT code, Au's d orbitals hold 9.73 electrons, and dxy + dx²−y² − (dxz + dyz)/2 − dz² is −0.04, with z along the axis of Vzz. These counts move charge from anions to cations, so they compare only between sites with like neighbours, and to about 0.03 electron. A positive imbalance makes Vzz more positive, but uneven p orbitals, which aren't counted, often outweigh it.", "The isomer shift is against a source in Pt, from the density at the nucleus by a straight line that is fitted to the measured shifts of 12 sites. It misses those by nearly a fifth of their range, so the shift isn't given as a value."]}, "run_times": {"this_property": ["r²SCAN single point with electric field gradients (12 atoms, 1,120 k-points): 84 s on 4 vCPUs (Intel Xeon).", "r²SCAN single point with electric field gradients on a coarser k-mesh as a check (12 atoms, 480 k-points): 19 s on 4 vCPUs (Intel Xeon).", "r²SCAN single point (12 atoms, 480 k-points): 59 s on 4 vCPUs (AMD EPYC).", "Together these used 11 vCPU-minutes."]}}